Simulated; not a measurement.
{"formula": "Ra2In2O5", "space_group": "Ima2", "property": "point defect", "of": {"defect": "In vacancy", "site": ["In", "4b", 0.25, 0.5599, 0.0163]}, "method": {"name": "r²SCAN supercell at one k-point, searched from several starting structures in PBEsol, corrected for its size, and set against HSE06's band edges", "program": "VASP 6.6.1, with our DFT code for the band edges and the permittivity, and pydefect 0.10.1 for the correction", "known_error": "This sort of defect wasn't checked systematically, but donors' levels deeper than 0.1 eV were 0.4 eV from measured ones on average, and anion vacancies' 0.6 eV; formation energies were 0.5 eV off for Schottky and Frenkel pairs, nearly all in halides, and a like calculation of neutral oxygen vacancies was 0.8 eV off."}, "notes": ["O₂ is taken as no richer than at 1000 K and 1 bar, and all else is at 0 K.", "The remaining notes are on the crystal's structure and ground state.", "Nearly all the compounds of Ra from which the hull is built are copies of like elements' compounds, so a missing competing phase is likelier than usual.", "The gap of an oxide of Zn, Cd, In or tetravalent Sn in r²SCAN is often half the real one."], "caution": "Some of these results are doubtful; see the notes after them.", "structure": {"cell": {"a": 16.945, "b": 6.203, "c": 6.092}, "sites": [["Ra", "8c", 0.1112, 0.0101, 0], ["In", "4a", 0, 0, 0.4961], ["In", "4b", 0.25, 0.5599, 0.0163], ["O", "4b", 0.25, 0.6521, 0.3433], ["O", "8c", 0.0064, 0.7459, 0.2497], ["O", "8c", 0.1366, 0.0491, 0.4784]], "relaxed_in": "r²SCAN", "starting_structure": "a guess, made by putting other elements into another crystal's structure, with its cell estimated from like compounds, by learned potentials and a fit to DFT's volumes"}, "values": {"host_band_gap_eV": 1.89, "stable_charges": [2, 1, 0, -1, -3], "further_charges_may_be_stable": true, "transition_levels": [{"charges": "+2/+1", "above_valence_band_eV": 0.24, "below_conduction_band_eV": 1.65}, {"charges": "+1/0", "above_valence_band_eV": 0.49, "below_conduction_band_eV": 1.4}, {"charges": "0/-1", "above_valence_band_eV": 1.22, "below_conduction_band_eV": 0.67}, {"charges": "-1/-3", "above_valence_band_eV": 1.53, "below_conduction_band_eV": 0.36}], "formation_energy_with_fermi_level_at_valence_band_top_eV": {"+3": 2.14, "+2": 1.99, "+1": 2.23, "0": 2.72, "-1": 3.94, "-2": 5.56, "-3": 6.99}, "formation_energy_with_fermi_level_in_mid_gap_eV": 2.72, "growth_for_these_energies": {"favours_the_defect": "most", "chemical_potentials_from_elements_at_0_K_eV": {"In": -3.1}, "in_equilibrium_with": ["the phases into which the crystal would decompose, in its place", "O₂ gas at 1000 K and 1 bar", "solid Ra₃In₄O₉ (structure by analogy)", "solid Ra₃In₂O₆ (structure by analogy)"]}, "opposite_growth": {"chemical_potentials_from_elements_at_0_K_eV": {"In": -0.05}, "in_equilibrium_with": ["the phases into which the crystal would decompose, in its place", "solid Ra₃In₄O₉ (structure by analogy)", "solid Ra₃In₂O₆ (structure by analogy)", "solid RaIn₄ (structure by analogy)"], "adds_to_formation_energy_eV": 3.05}, "unpaired_electrons": {"+2": 1, "+1": 0, "0": 1, "-1": 0, "-3": 0}, "capture_of_a_carrier": {"charge_before": -1, "captures": "hole", "zero_phonon_line_eV": 1.22, "relaxation_energy_eV": 0.83, "mean_phonon_energy_meV": 48, "huang_rhys_factor": 17.4, "classical_barrier_to_nonradiative_capture_eV": 0.04, "emission_peak_if_radiative_eV": null, "emission_width_at_300_K_eV": null}}, "ground_state": {"method": "r²SCAN", "program": "our DFT code", "energy_above_hull_meV_per_atom": 10, "magnetic_order": "none"}, "notes_on_the_results": {"notes": ["Charges from +3 to −3 were calculated, in a supercell of 72 atoms whose images lie 9.5 Å apart. There, at one mean-value k-point, away from Γ, VASP relaxed 52 defect structures with PBEsol, and then, with r²SCAN, the best at each charge that the defect held. A relaxation stops, often at its first step in the second functional, once it is predicted to gain under 4 meV more in the first or 8 meV in the second, and that gain is counted. One that runs out of steps may have up to 50 meV left. The size correction (after Kumagai and Oba) uses a static permittivity of 13.5 to 16.4 by axis. Of two sites it is on the one that is lowest at a charge of −3, by 0.58 eV in PBEsol. Its other charges were started only there, and on another site its levels may differ.", "Aligned by the mean electrostatic potential, HSE06's valence-band top lies 0.56 eV below r²SCAN's, and its conduction-band bottom 0.17 eV above r²SCAN's, whose gap is 1.15 eV with the supercell's settings. These values leave out spin–orbit coupling, which hardly changes the ground state's gap. Unless it is said below, a deep level stays put while those edges move, so its depth changes by that edge's shift.", "The level (−1/−3) takes more than one electron at once, but there the charge −2 lies 0.09 eV higher, so near that a negative U isn't shown.", "At a charge of −3, one O atom nearby moves 1.7 Å away from the site, and then has 2 In at 2.08 to 2.24 Å and 2 Ra at 2.62 Å. At a charge of −1, one O atom nearby moves 3.2 Å, into the empty site, and then has 1 O at 1.50 Å, while 2 other O atoms move 1.8 to 2.2 Å away from the site. At a charge of 0, with one unpaired electron and 93% of the atoms' spin on two O, one O atom nearby moves 3.0 Å, into the empty site, and then has 1 O at 1.36 Å, while 2 other O atoms move 1.8 to 2.1 Å away from the site. At a charge of +1, one O atom nearby moves 2.7 Å, into the empty site, and then has 1 O at 1.52 Å, while 2 other O atoms move 1.7 to 1.9 Å, and 3 atoms have between them formed 2 O–O bonds of 1.40 to 1.52 Å. At a charge of +2, with one unpaired electron and 92% of the atoms' spin on three O, one O atom nearby moves 2.6 Å, into the empty site, and then has 1 O at 1.42 Å, while 2 other O atoms move 1.7 to 1.9 Å, and 3 atoms have between them formed 2 O–O bonds of 1.32 to 1.42 Å.", "At a charge of +3 it or the atoms near it can rearrange, but the best such structure that was found misses being stable by 0.15 eV where it comes nearest: one O atom nearby moves 1.9 Å, into the empty site, and then has 2 O at 1.37 to 1.61 Å, while 2 other O atoms move 1.1 to 1.8 Å, and 4 atoms have between them formed 2 O–O bonds of 1.38 Å.", "These energies put the crystal 10 meV per atom above its competing phases of other formulas, which is within the functional's error, so it is taken as level with them, which narrows the chemical potentials' range or fixes them.", "At a charge of −1 the defect can capture a hole from the valence-band top, which frees 1.22 eV. The atoms then move, by 4.6 amu^½ Å in mass-weighted distance, and give 0.83 eV to phonons, so the emission peaks at 0.39 eV. Of that relaxation, 0.23 eV is the correction for the cell's size, mostly for the ions' polarisation beyond it. The motion and its forces are only those within the cell. By the forces that set off that motion, the phonons' mean energy is 48 meV, and so the Huang–Rhys factor is 17. That makes the band 0.47 eV wide at half its height in the cold, and 0.55 eV at 300 K. The two states' parabolas cross 0.04 eV up, which is the classical barrier to capture without light. Any error in HSE06's gap passes into these energies. Stiff modes rule the phonons' mean energy, so the Huang–Rhys factor is a lower bound. By these energies so much of what the capture frees goes to phonons that it would hardly give light, so its peak and width are only for information. In our tests in GaN, this method's emission peaks were 0.15 to 0.9 eV too low.", "At a charge of −1 at least one starting structure didn't settle, or rearranged the whole cell, and is left out. At a charge of −1 or above, the vacancy's holes can bond the anions around it in many ways. So further starting structures brought those anions together, or moved one towards the empty site. The most promising new structures, if any, were also relaxed in r²SCAN, and count where it finds them clearly lower. A still lower one isn't ruled out. That near the valence-band top, and at so high a charge, (+2/+1) may not lie in the gap at all, given the error of the correction for the cell's size.", "The size correction reaches 1.7 eV, so the energy at a charge of −3 is less sure. The level (+2/+1) lies inside r²SCAN's own valence band, and would leave the gap if it moved with that edge to HSE06's. The level (+1/0) lies inside r²SCAN's own valence band, and would leave the gap if it moved with that edge to HSE06's. Only the nearest neighbours are listed, so longer bonds may be left out."]}, "run_times": {"this_property": ["Our DFT code, r²SCAN single point (18 atoms, 32 k-points): 44 s on 4 vCPUs (Intel Xeon).", "Our DFT code, HSE06 single point with band energies (18 atoms, 32 k-points, bands at 1 k-point): 2.8 min on 32 vCPUs (Intel Xeon).", "Our DFT code, r²SCAN single point with band energies (18 atoms, 64 k-points, bands at 4 k-points): 84 s on 4 vCPUs (Intel Xeon).", "Our DFT code, r²SCAN DFPT Γ-point phonons, permittivity and Born charges with their ground state (18 atoms, 75 k-points, 192-point k-mesh for the field's response in a reduced basis): 44 min on 16 vCPUs (Intel Xeon).", "pydefect, finite-size charge corrections, 60 runs: 2 to 4 s each on 4 vCPUs, summing to 2.6 min.", "Its runs, timed or not, include those on the perfect crystal, and any on an element, but not those behind its hull of competing phases."]}}